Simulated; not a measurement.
{"material": "amorphous As₃₈Se₆₂", "family": "infrared chalcogenide glasses", "design": {"base": "As", "second": "Se", "second_percent": 62, "third": null, "third_percent": 0, "fourth": null, "fourth_percent": 0}, "nominal_atomic_percent": {"As": 38.0, "Se": 62.0}, "method": "One cell of this glass, which learned potentials quenched from the melt and DFT then relaxed. One cell's values scatter about the glass's. The melts were cooled under a load, which was chosen to bring six trial glasses near their measured densities. So fast a quench leaves more disorder than a real glass has, and the composition may really crystallise or unmix. VASP then calculated the cells in r²SCAN+rVV10 at one k-point, without spin. A cell counts as relaxed if no force is over 0.15 eV/Å. A learned potential proposes how the ions follow a strain or a field, and directions in which it slides are pinned. That can leave one cell's modulus a fifth too high. The moduli are Voigt's averages, an upper bound. Neighbours are counted within 0.4 Å of the sum of their covalent radii but not across four-membered rings, and their means are over the atoms. The mean bond length averages each kind of bond's median. The formation energy is from the elements' crystals and molecules, whose runs had their own cutoff and k-meshes, with no correction. The electrons' responses are plain r²SCAN's. The spectrum is of independent electrons on a finer mesh, with the empty bands raised by HSE06's shift. Tauc's line is fitted where α is 100,000 to 400,000 per cm. The index is at 1550 nm, from that spectrum alone. The index leaves out the defects' absorption, below the Tauc gap or under 0.25 eV in r²SCAN. A nearly gapless cell's index can be a fifth from the others'.", "check_against_measurements": {"summary": "Against measurements on chalcogenide films and glasses, this method's mean error, and its root-mean-square error in a change, were: density 3% low and 4% (32 cases, and 1 with no value); Young's modulus 14% low and 20% (32 cases); index 7% high and 11% (18 cases); dielectric constant κ 4% high and 24% (8 cases, and 2 with no value); Tauc gap 22% low and 29% (27 cases). Over amorphous materials of all sorts, they were 1% high and 2% for 50 bond lengths, and 1% high and 13% for 53 coordination numbers. Between like materials the Tauc gap did no better than predicting no change. There were too few cases to judge dielectric constant κ. No formation energy or thermal conductivity was compared.", "properties": {"density": {"bar": "met", "least_change_taken_as_resolved": "10%"}, "Young's modulus": {"bar": "missed, with an error in a change of 20%, against a bar of 13% and 44% for predicting no change", "least_change_taken_as_resolved": "22%"}, "refractive index": {"bar": "missed, with an error in a change of 11%, against a bar of 3.5% and 22% for predicting no change", "least_change_taken_as_resolved": "13%"}, "mean bond length": {"bar": "missed, with an error in a change of 2.7% among films, against a bar of 2% and 22% for predicting no change", "least_change_taken_as_resolved": "4%"}, "mean coordination number": {"bar": "missed, with an error in a change of 13% (15% among films), against a bar of 10% and 69% for predicting no change", "least_change_taken_as_resolved": "17%"}}, "failed": {"Tauc gap, between like materials": "an error in a change of 29%, against a bar of 9% and 24% for predicting no change"}}, "atoms_in_the_cell": {"As": 38, "Se": 62}, "density_g_per_cm3": 4.428, "youngs_modulus_gpa": 14.896, "mean_coordination": 2.38, "mean_bond_length_angstrom": 2.422, "formation_energy_ev_per_atom": -0.039, "bulk_modulus_gpa": 12.747, "shear_modulus_gpa": 5.706, "failures": [], "structure_from_the_learned_potential": {"cubic_cell_side_angstrom": 14.251, "positions_angstrom": {"As": [[1.07, 13.55, 1.553], [6.169, 12.79, 5.369], [10.31, 13.199, 0.311], [1.93, 7.378, 9.427], [5.76, 3.865, 10.172], [12.699, 1.704, 0.473], [9.959, 9.636, 10.62], [6.491, 3.334, 3.065], [0.128, 1.331, 7.63], [3.071, 9.271, 12.005], [3.602, 9.964, 1.145], [11.941, 12.879, 8.922], [5.936, 11.698, 13.666], [11.176, 6.939, 3.204], [10.855, 8.483, 13.82], [14.242, 5.29, 7.342], [8.173, 3.476, 0.035], [6.839, 7.455, 9.755], [5.549, 1.458, 13.948], [2.233, 11.767, 4.052], [9.401, 4.038, 5.367], [9.728, 0.135, 11.062], [10.633, 1.1, 7.372], [9.458, 3.861, 10.984], [0.624, 3.118, 10.783], [2.081, 7.222, 2.221], [3.054, 2.475, 7.959], [4.23, 5.485, 4.103], [4.479, 11.716, 6.812], [13.296, 6.619, 0.741], [5.382, 14.15, 2.563], [9.315, 0.092, 5.493], [13.639, 10.147, 12.23], [14.029, 12.108, 6.429], [9.702, 10.49, 6.325], [4.037, 8.341, 6.36], [9.995, 10.587, 2.938], [11.061, 7.044, 6.96]], "Se": [[7.078, 3.417, 5.395], [3.835, 6.703, 8.114], [8.24, 9.991, 4.447], [12.535, 4.655, 9.005], [1.514, 13.715, 6.929], [14.052, 2.175, 2.448], [4.307, 1.004, 11.886], [10.72, 0.941, 1.63], [2.881, 3.476, 5.903], [9.069, 9.75, 12.873], [7.557, 2.406, 11.003], [6.018, 10.661, 11.438], [7.108, 5.287, 8.756], [4.453, 12.957, 8.9], [13.504, 11.086, 8.572], [6.174, 6.951, 12.061], [11.572, 9.105, 5.647], [5.92, 9.554, 0.501], [7.637, 13.682, 7.054], [9.567, 8.41, 1.706], [4.16, 10.442, 3.479], [3.889, 1.42, 1.449], [5.802, 3.839, 13.945], [5.794, 9.79, 7.289], [13.377, 0.437, 9.59], [4.321, 6.582, 1.809], [2.38, 4.248, 9.577], [6.461, 12.441, 9.987], [11.448, 12.645, 11.285], [8.27, 4.693, 2.15], [12.559, 1.436, 5.991], [2.413, 9.734, 9.728], [2.091, 0.698, 12.586], [3.829, 6.945, 11.953], [8.987, 6.376, 5.925], [5.447, 2.267, 8.447], [9.636, 3.251, 7.634], [8.645, 12.193, 1.78], [3.595, 12.055, 14.173], [0.214, 7.652, 7.73], [1.031, 5.35, 1.073], [12.408, 10.27, 0.056], [2.029, 6.399, 4.495], [1.172, 10.296, 5.664], [9.107, 5.251, 12.963], [5.681, 7.034, 5.24], [7.444, 1.198, 2.441], [8.52, 13.85, 13.064], [1.423, 2.898, 13.05], [9.265, 7.395, 10.026], [13.245, 8.014, 2.744], [10.978, 2.103, 11.768], [0.943, 8.399, 12.887], [12.433, 5.528, 5.685], [13.658, 13.818, 14.044], [13.998, 0.032, 3.397], [4.665, 0.354, 4.803], [11.573, 5.161, 1.638], [10.852, 12.41, 5.412], [12.159, 8.632, 11.005], [0.788, 11.207, 2.15], [13.569, 5.117, 11.069]]}}, "structure_relaxed_by_dft": {"cubic_cell_side_angstrom": 14.267, "positions_angstrom": {"As": [[0.992, 13.612, 1.57], [6.159, 12.87, 5.396], [10.374, 13.2, 0.309], [1.965, 7.422, 9.469], [5.765, 3.825, 10.202], [12.705, 1.757, 0.493], [9.98, 9.716, 10.625], [6.483, 3.326, 3.0], [0.182, 1.338, 7.621], [3.072, 9.289, 12.07], [3.651, 9.946, 1.206], [12.053, 12.912, 8.969], [5.905, 11.745, 13.67], [11.186, 6.995, 3.16], [10.885, 8.493, 13.788], [14.255, 5.34, 7.419], [8.201, 3.528, 0.013], [6.805, 7.494, 9.88], [5.627, 1.415, 13.95], [2.161, 11.762, 4.006], [9.391, 3.957, 5.397], [9.758, 0.109, 11.052], [10.646, 1.064, 7.489], [9.404, 3.855, 10.965], [0.663, 3.164, 10.856], [2.058, 7.241, 2.182], [3.009, 2.5, 7.987], [4.162, 5.461, 4.124], [4.505, 11.731, 6.849], [13.29, 6.596, 0.645], [5.393, 14.155, 2.588], [9.334, 0.078, 5.592], [13.651, 10.137, 12.174], [14.038, 12.13, 6.456], [9.588, 10.448, 6.309], [4.065, 8.387, 6.365], [10.035, 10.602, 2.931], [11.058, 6.997, 6.965]], "Se": [[7.038, 3.515, 5.34], [3.81, 6.725, 8.077], [8.203, 9.995, 4.366], [12.532, 4.642, 9.062], [1.543, 13.74, 6.865], [14.012, 2.155, 2.534], [4.404, 0.938, 11.876], [10.733, 0.926, 1.623], [2.778, 3.404, 5.883], [9.056, 9.74, 12.873], [7.555, 2.33, 11.024], [5.991, 10.62, 11.471], [7.129, 5.317, 8.872], [4.59, 12.974, 8.946], [13.584, 11.09, 8.611], [6.211, 6.977, 12.195], [11.534, 9.098, 5.705], [5.976, 9.643, 0.595], [7.587, 13.805, 7.104], [9.607, 8.432, 1.654], [4.15, 10.488, 3.546], [3.92, 1.379, 1.381], [5.817, 3.817, 13.925], [5.865, 9.818, 7.262], [13.499, 0.46, 9.63], [4.325, 6.66, 1.84], [2.418, 4.277, 9.613], [6.579, 12.343, 9.985], [11.521, 12.655, 11.305], [8.232, 4.738, 2.137], [12.538, 1.365, 6.06], [2.486, 9.758, 9.765], [2.173, 0.677, 12.548], [3.861, 6.964, 12.01], [9.028, 6.315, 5.844], [5.429, 2.382, 8.355], [9.575, 3.195, 7.686], [8.693, 12.197, 1.766], [3.571, 12.051, 14.254], [0.171, 7.7, 7.848], [1.025, 5.341, 1.0], [12.403, 10.34, 14.233], [2.002, 6.454, 4.477], [1.098, 10.297, 5.621], [9.129, 5.285, 12.929], [5.662, 6.948, 5.322], [7.47, 1.159, 2.494], [8.58, 13.8, 13.043], [1.559, 2.888, 13.08], [9.241, 7.501, 9.921], [13.279, 8.04, 2.644], [10.977, 2.107, 11.705], [0.912, 8.352, 12.836], [12.528, 5.573, 5.708], [13.636, 13.914, 14.012], [13.887, 14.256, 3.404], [4.622, 0.389, 4.82], [11.584, 5.178, 1.638], [10.806, 12.348, 5.448], [12.128, 8.589, 11.026], [0.796, 11.211, 2.041], [13.572, 5.141, 11.114]]}}, "run_times": ["melt and quench on a learned NEP in LAMMPS, and an anneal on PET-MAD-S 1.6, 6 runs (100 atoms): 657 to 1,009 s each on 4 vCPUs (AMD EPYC, Intel Xeon).", "r²SCAN+rVV10 relaxation in VASP, 6 runs (100 atoms): 292 to 2,862 s each on 16 vCPUs (AMD EPYC, Intel Xeon).", "r²SCAN response to a field in VASP, 3 runs (100 atoms): 1,009 to 1,067 s each on 16 vCPUs (Intel Xeon).", "r²SCAN+rVV10 force constants in VASP, 3 runs (100 atoms): 443 to 638 s each on 16 vCPUs (AMD EPYC, Intel Xeon).", "r²SCAN+rVV10 elastic constants in VASP, 6 runs (100 atoms): 639 to 935 s each on 16 vCPUs (AMD EPYC, Intel Xeon).", "HSE06 levels in VASP, 4 runs (100 atoms): 150 to 204 s each on 16 vCPUs (Intel Xeon).", "r²SCAN optical spectrum in VASP, 4 runs (100 atoms): 371 to 1,327 s each on 16 vCPUs (AMD EPYC, Intel Xeon).", "r²SCAN response to a field in VASP, with no result: 55 s on 16 vCPUs (Intel Xeon)."]}